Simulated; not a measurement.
{"formula": "Ag6SnTe4", "space_group": "Fmm2", "property": "Mössbauer parameters", "of": {"nucleus": "119Sn"}, "method": {"name": "r²SCAN+rVV10", "program": "dft", "known_error": "These runs use's own PAW data, which differ from the ground state's."}, "notes": ["The parameters are for atoms at rest. Velocities are for the γ ray of 23.87 keV. The splitting has the sign of eQVzz, for the excited level's tabulated quadrupole moment Q of −132 mb (Stone, IAEA, INDC(NDS)-0833, 2021).", "The isomer shift is against CaSnO₃ or SnO₂, from the density at the nucleus by a straight line that is fitted to the measured shifts of 27 sites. How well it ranks similar crystals hasn't been tested.", "Spin–orbit coupling is left out, which can move the gradients at and beside Sn and Te. In our tests it moved some heavy elements' by next to nothing, and Bi's in Bi₂Se₃ by over half.", "The remaining notes are on the crystal's structure and ground state.", "r²SCAN+rVV10 puts Cu's and Ag's filled d levels too high, so such a compound's gap is typically 0.6 to 1.1 eV too narrow, and can close."], "structure": {"cell": {"a": 9.645, "b": 10.771, "c": 10.615}, "sites": [["Ag", "8b", 0.25, 0.25, 0], ["Ag", "8c", 0, 0.1394, 0.1121], ["Ag", "8d", 0.1472, 0, 0.8942], ["Sn", "4a", 0, 0, 0.4594], ["Te", "8c", 0, 0.2346, 0.8492], ["Te", "8d", 0.2411, 0, 0.644]], "relaxed_in": "r²SCAN+rVV10", "starting_structure": "a calculated one from the Alexandria database"}, "values": {"sites": {"Sn": {"isomer_shift_mm_per_s": 3.62, "quadrupole_splitting_mm_per_s": -0.29, "Vzz_1e21_V_per_m2": 3.46, "asymmetry": 0.39, "Vzz_axis": "along a"}}}, "ground_state": {"method": "r²SCAN+rVV10", "program": "dft", "energy_above_hull_meV_per_atom": 75, "magnetic_order": "none"}, "notes_on_the_results": {"notes": ["By Löwdin's projections in the DFT code, Sn's valence shell holds 1.91 s and 2.00 p electrons, of which the p orbital along the axis of Vzz holds 0.67 electrons, and the two across it 0.67 each on average. These counts move charge from anions to cations, so they compare only between sites with like neighbours, and to about 0.03 electron. In our tests an imbalance of under 0.2 electron followed the gradient poorly. In a few test crystals an s electron was worth about +3.6 mm/s of shift, and a p electron −0.4."]}, "run_times": {"this_property": ["r²SCAN+rVV10 single point with electric field gradients (11 atoms, 9×9×9 k-mesh): 1.8 min on 4 vCPUs (Intel Xeon).", "r²SCAN+rVV10 single point with electric field gradients on a coarser k-mesh as a check (11 atoms, 7×7×7 k-mesh): 64 s on 4 vCPUs (Intel Xeon).", "r²SCAN+rVV10 single point (11 atoms, 7×7×7 k-mesh): 30 s on 16 vCPUs (AMD EPYC).", "Together these used 19 vCPU-minutes."]}}